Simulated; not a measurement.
{"formula": "BiOI", "space_group": "P4/nmm", "property": "the optical frequencies, with the atoms that move in each", "method": {"name": "lattice dynamics at Γ, starting from the crystal as relaxed in BLYP", "program": "our DFT code", "run_in": "BLYP", "as_run": ["Our DFT code calculated the vibrations at Γ by perturbation theory in BLYP, for the relaxed crystal."], "in_general": "The harmonic frequencies at the zone centre of the primitive cell are calculated in the ground state's own method and magnetic order, for a metal or an insulator. They leave out the longitudinal shift, anharmonicity and the rest of the zone, so they can't show that a crystal is stable. Against 15 or more crystals' measurements, r²SCAN's and HSE06's highest frequency was typically 2 or 3% off, more if soft. Our DFT code gives the force constants, or VASP the forces on displaced atoms, from which our own scripts take them. The scripts impose the crystal's symmetry and the acoustic sum rule, and find the modes."}, "notes": ["Our DFT code calculated the vibrations at Γ by perturbation theory in BLYP, for the relaxed crystal."], "caution": "Some of these results are doubtful; see the notes after them.", "values": {"lowest_optical_vibration_at_Γ_in_cm⁻¹": 7, "highest_vibration_at_Γ_without_the_longitudinal_shift_in_cm⁻¹": 434}, "structure": {"origin_choice": 2, "cell": {"a": 4.101, "c": 15.252}, "sites": [["Bi", "2c", 0.25, 0.25, 0.0815], ["O", "2a", 0.75, 0.25, 0], ["I", "2c", 0.25, 0.25, 0.791]], "relaxed_in": "BLYP", "starting_structure": "a measured one from the Crystallography Open Database"}, "notes_on_the_results": {"notes": ["Optical vibrations at Γ in cm⁻¹, each with the element that has the largest share of its kinetic energy: 7 (×2, 61% I), 21 (×2, 69% I), 56 (×2, 69% Bi), 73 (94% I), 95 (64% I), 140 (94% Bi), 208 (×2, 95% O), 323 (100% O), 363 (×2, 100% O), 434 (94% O). In a polar crystal these are the transverse frequencies.", "The lowest frequency is too near zero to tell whether the crystal would distort, since for such a vibration a real one under 20 cm⁻¹ can't be told from an imaginary one.", "Each element's frequency in cm⁻¹, if one of its atoms moved in every primitive cell, all in step, with the other atoms held, as a root mean square over sites and directions: Bi 82, O 323 and I 54. The root mean square of all the frequencies at Γ, with the three acoustic ones as zero, is 195 cm⁻¹."], "on_the_method": {"caveats": ["The lowest frequency is too near zero to tell whether the crystal would distort, since for such a vibration a real one under 20 cm⁻¹ can't be told from an imaginary one.", "Its layers, chains or molecules are all but unbound in this functional, so its volume probably depends on where the relaxation stopped."]}}, "run_times": {"this_calculation": ["Our DFT code, BLYP DFPT Γ-point phonons with their ground state (6 atoms, 64 k-points, cell with vacuum): 58 s on 4 vCPUs (Intel Xeon)."]}}